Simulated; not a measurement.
{"formula": "Nd3Ga3Ge2O10S3", "space_group": "P-62c", "property": "relaxed structure and ground state", "method": {"name": "BEEF-vdW", "program": "VASP 6.6.1", "in_general": "The crystal is relaxed with density functional theory in VASP, a plane-wave PAW code, using BEEF-vdW, a nonlocal van der Waals functional that was trained on molecules, solids and surfaces, with spin. DFT starts from a learned potential's guess (PET-MAD or PET-OMat) where that lies near the starting structure, and from the starting structure too where the guess goes far. A few collinear magnetic orders are tried wherever a moment survives, and the relaxation keeps the starting symmetry unless such an order lowers it. All this is at 0 K, for perfectly ordered crystals, without zero-point energy, spin–orbit coupling or a Hubbard U. VASP gives the energies, forces and stresses, and our own optimiser moves the atoms and the cell, with the stress corrected for the finite cutoff.", "caveats": ["Holding 4f in the core can leave false steps in formation energy against La and Lu, which keep it in the valence. We haven't measured them in BEEF-vdW. A frozen 4f shell overstates the lanthanides' contraction. In our r²SCAN tests against measured cells, insulators' volumes were typically 2% too large with Pr or Nd and 1 to 2% too small with Dy to Tm, against 0.5% too large with Y, La or Lu.", "The starting structure is from Yan et al., Dalton Transactions, 2025, doi:10.1039/d5dt01100k, with one misprinted coordinate corrected.", "Our PAW files hold the 4f electrons of Nd in the core, as those of a trivalent ion, so its 4f moments and levels are left out unless a method treats that shell by name."]}, "notes": ["Nd is calculated as trivalent, with its 4f electrons held in the core, so their moment and levels are left out.", "Holding 4f in the core can leave false steps in formation energy against La and Lu, which keep it in the valence. We haven't measured them in BEEF-vdW. A frozen 4f shell overstates the lanthanides' contraction. In our r²SCAN tests against measured cells, insulators' volumes were typically 2% too large with Pr or Nd and 1 to 2% too small with Dy to Tm, against 0.5% too large with Y, La or Lu."], "values": {"volume_Å3_per_atom": 15.96, "density_g_per_cm3": 5.17, "formation_energy_eV_per_atom": -2.133, "band_gap_eV": 3.11, "magnetic_order_without_4f_moments": "none"}, "structure": {"cell": {"a": 10.206, "c": 7.43}, "sites": [["Nd", "6h", 0.0304, 0.3877, 0.25], ["Ga", "6g", 0.8099, 0, 0], ["Ge", "4f", "1/3", "2/3", 0.0056], ["O", "2c", "1/3", "2/3", 0.25], ["O", "6g", 0.1794, 0, 0], ["O", "12i", 0.1582, 0.5044, 0.5371], ["S", "6h", 0.0245, 0.6946, 0.25]], "relaxed_in": "BEEF-vdW", "starting_structure": "a measured one, from a paper's table", "before_relaxation": {"space_group": "P-62c", "cell": {"a": 10.068, "c": 7.38}, "sites": [["Nd", "6h", 0.0252, 0.3821, 0.25], ["Ga", "6g", 0.8088, 0, 0], ["Ge", "4f", "1/3", "2/3", 0.0101], ["O", "2c", "1/3", "2/3", 0.25], ["O", "6g", 0.1778, 0, 0], ["O", "12i", 0.1594, 0.5029, 0.5357], ["S", "6h", 0.0183, 0.6896, 0.25]]}}, "notes_on_the_results": {"notes": ["Relaxed Nd₃Ga₃Ge₂O₁₀S₃: space group P-62c, 42 atoms in the primitive cell, 15.96 Å³ per atom, 5.17 g/cm³", "Neighbours: Nd has 7 O at 2.36 to 2.98 Å and 2 S at 3.14 and 3.16 Å. Ga has 2 O at 1.89 Å (114° apart) and 2 S at 2.28 Å [GaO₂S₂ tetrahedron, angles 103 to 114°]. Ge has 4 O (3 at 1.75 and 1 at 1.82 Å) [GeO₄, with angles of 100 and 117°]. O1 has 2 Ge at 1.82 Å (180° apart) and 3 Nd at 2.98 Å. O2 has 2 Ga at 1.89 Å (126° apart) and 2 Nd at 2.72 Å. O3 has 1 Ge at 1.75 Å and 2 Nd at 2.36 and 2.47 Å. S has 2 Ga at 2.28 Å (109° apart) and 2 Nd at 3.14 and 3.16 Å. The shortest Ga–Ga distance is 3.36 Å, Nd–Ge 3.49 Å, Ge–Ge 3.63 Å, Nd–Ga 3.67 Å and Nd–Nd 3.75 Å.", "Formation energy: −2.133 eV per atom, from double hcp Nd (space group P6_3/mmc), α-Ga (space group Cmce), Ge (space group Fd-3m), O₂ molecules and orthorhombic S₈ (space group Fddd).", "Magnetism: no moments survive from a start with parallel spins. Nd's 4f moment is left out, since its 4f electrons are held in the core.", "Band gap (BEEF-vdW): 3.11 eV. Whether it is direct is left open, since the calculated cell is nearly 2 copies of a smaller one, whose bands it folds together."]}, "run_times": {"this_calculation": ["The learned potential PET-OMat, first guess at the structure, which DFT may not use (42 atoms): 10 s on 4 vCPUs (Intel Xeon).", "VASP, BEEF-vdW single point, 2 runs (42 atoms): 3.0 min (12 k-points, spin-polarised, light settings) and 6.9 min (36 k-points) on 32 vCPUs (AMD EPYC).", "The learned potential PET-OMat, finite-difference Hessian to precondition DFT's relaxation (42 atoms): 14 s on 4 vCPUs (AMD EPYC).", "VASP, BEEF-vdW relaxation (42 atoms, 12 k-points, 3 steps): 6.9 min on 32 vCPUs (AMD EPYC).", "VASP, BEEF-vdW single point with band energies (42 atoms, 3×3×3 k-mesh, bands at 37 k-points): 11 min on 32 vCPUs (AMD EPYC).", "Together these used 15 vCPU-hours."]}}